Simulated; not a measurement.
{"formula": "Sr5V3O12F", "space_group": "P6_3/m", "property": "lattice thermal conductivity", "of": {"temperature_K": 300}, "method": {"name": "the phonons' Boltzmann equation with three-phonon, four-phonon and isotope scattering, and wave-like tunnelling between branches, on forces from r²SCAN", "program": "The DFT code, phono3py 4.13 and FourPhonon 1.3, with our own scripts for the force constants", "known_error": "In our tests near 300 K, some in PBEsol, crystals that were too anharmonic for this method or had imaginary modes came out at 0.3 to 4 times the measured value."}, "notes": ["The crystal is taken as perfectly ordered, and any mixing of its elements on one kind of site, as in a solid solution, would usually lower the conductivity, and greatly if their masses differ widely.", "An element's sites are numbered in the order in which the structure lists them.", "Wavevectors q are in the reciprocal axes of the conventional cell.", "The remaining notes are on the crystal's structure and ground state.", "In our tests on thirteen oxides of pentavalent V, the gap in r²SCAN was from 13% narrower than the measured one to 30% wider, and more often wider."], "caution": "Some of these results are doubtful; see the notes after them.", "structure": {"cell": {"a": 10.008, "c": 7.43}, "sites": [["Sr", "4f", "1/3", "2/3", 0.0011], ["Sr", "6h", 0.0097, 0.2494, 0.25], ["V", "6h", 0.3991, 0.3678, 0.25], ["O", "6h", 0.1656, 0.6825, 0.25], ["O", "6h", 0.5297, 0.1268, 0.25], ["O", "12i", 0.0918, 0.3411, 0.5675], ["F", "2a", 0, 0, 0.25]], "relaxed_in": "r²SCAN", "starting_structure": "a calculated one from the Materials Project"}, "values": {"conductivity_W_per_m_K": null}, "ground_state": {"method": "r²SCAN", "program": "dft", "energy_above_hull_meV_per_atom": 0, "magnetic_order": "none"}, "notes_on_the_results": {"notes": ["The conductivity isn't settled, since the calculation gives its phonons a mean width of 8.6% of their frequencies, which is too wide for the method, whose limit is 8%. That width may be the method's error, since the crystal has stiff bonds, with phonons up to 913 cm⁻¹, and where such bonds swing, as in a molecular ion, this method can overstate four-phonon scattering. Without four-phonon scattering, whose calculated rates are unsure once they are so high, the mean width would be 4.9%. The fitted force constants give no imaginary phonon.", "The solution itself came to 1.00 W/(m K), as a mean over directions. That and the figures below may be far off, and count as no values. In our tests, crystals that were too anharmonic mostly came out at 0.4 to 0.9 times their measured conductivities, but CuI at 4 times. The force constants were fitted to the forces in 34 randomly displaced supercells, with Born charges found by perturbation theory with r²SCAN.", "By direction, the solution came to 0.99 W/(m K) in the plane of a and b, and 1.00 along c.", "The heat capacity is 2.11 MJ/(m³ K). In displacements as large as classical thermal motion's, the cubic forces are 15% of the harmonic ones. The strongest bonds set that figure, which says little of a loosely held atom. Over all the modes, most of which carry little heat, the phonons' widths are on average 8.6% of their frequencies, and would be 4.9% without four-phonon scattering. Four-phonon collisions make 23% of the scattering of those that carry the heat.", "Half of the heat is carried by phonons below 46 cm⁻¹, and nine tenths below 179, in a spectrum that reaches 913 and whose widest gap runs from 441 to 802. Half is carried by free paths of over 9.8 nm, in modes that hold 0.21% of the heat capacity. Half is carried by phonons that are faster than 2.8 km/s, and half by those that live longer than 3.8 ps. These medians follow whichever modes still carry the heat, so more scattering can raise them.", "By frequency, in steps of 50 cm⁻¹ from zero, the shares of the heat are 52, 26, 9, 4, 1, 1, 0 and 2%, with 4% above 400. By branch, counted from the lowest at each wavevector, the first 6 carry 5, 27, 2, 1, 32 and 1%, and the other 120 together 33%.", "These are the 8 modes with the largest shares of the heat on this mesh of 125 wavevectors, each with its number of equivalent wavevectors, its frequency, speed and lifetime, and their joint share: branch 5 at q = (1/5, 0, 0), ×6, 40 cm⁻¹, 5.1 km/s, 7.3 ps, 19.2%; branch 2 at q = (1/5, 0, 0), ×6, 22 cm⁻¹, 2.8 km/s, 21 ps, 16.8%; branch 5 at q = (0, 0, 1/5), ×2, 53 cm⁻¹, 5.6 km/s, 6.9 ps, 9.9%; branch 1 at q = (1/5, 0, 1/5), ×12, 32 cm⁻¹, 2.6 km/s, 2.1 ps, 2.9%; branch 2 at q = (2/5, 0, 0), ×6, 43 cm⁻¹, 2.4 km/s, 6.4 ps, 2.8%; branch 2 at q = (1/5, 1/5, 0), ×6, 38 cm⁻¹, 2.7 km/s, 4.6 ps, 2.8%; branch 2 at q = (1/5, 0, 1/5), ×12, 35 cm⁻¹, 2.8 km/s, 1.4 ps, 2.3%; branch 14 at q = (2/5, 0, 1/5), ×12, 90 cm⁻¹, 3.0 km/s, 1.1 ps, 1.5%. The modes nearest Γ also stand for the longer waves that the mesh misses, so their shares, and those of the lowest frequencies, depend on the mesh. The four-phonon rates are sampled at random, so the lifetime and share of a mode that is scattered mostly that way can be far off.", "It would be 21% higher without four-phonon scattering, 1% higher with one isotope of each element, and the same by relaxation times, which treat every collision as resisting the flow. Tunnelling between modes gives 51% of it, or 0.50 W/(m K), which is left out of the shares of the heat above. Our own correction for the longest sound waves, which phono3py's mesh samples poorly, gives 10% of the conductivity. In grains of 100 nm, whose walls scatter every phonon, it is 0.90 W/(m K), or 90% as much. Of the heat in those grains, tunnelling aside, half is carried below 52 cm⁻¹ and nine tenths below 222, and the lowest three branches carry 31%. With the bulk crystal's tunnelling, the conductivity within such a grain is 0.88 W/(m K) along a, 0.88 along b and 0.94 along c. Tunnelling isn't calculated again for the mean values without four-phonon scattering, with one isotope of each element and in grains, but is held at 0.50 W/(m K).", "By the fitted force constants, the lowest optical mode at Γ is 30 cm⁻¹, with 47% of its kinetic energy on Sr (41% on Sr1) and 45% on O (30% on O3); and the lowest mode of the waves that double the cell, at M, is 35 cm⁻¹, with 43% of its kinetic energy on O (34% on O3), 35% on Sr (22% on Sr1 and 13% on Sr2) and 17% on F. Under 40 cm⁻¹ the fit can be off by tens of cm⁻¹, and can hide a weak instability.", "At 300 K its phonons are strongly damped. Heat then also shifts their frequencies, which is left out, and can change the value by a third or more. The widths and the four-phonon share may be too high, and the conductivity too low, since the crystal has stiff bonds, with phonons up to 913 cm⁻¹, and where such bonds swing, as in a molecular ion, this method can overstate four-phonon scattering.", "A separate calculation of its harmonic spectrum, by frozen waves, found no imaginary mode at its own wavevectors."]}, "run_times": {"this_property": ["Drawing of randomly displaced supercells: 2 s on 4 vCPUs (AMD EPYC).", "r²SCAN single point, 38 runs: from 14 s (126 atoms, 2 k-points) to 43 s (210 atoms, 2 k-points) on 16 vCPUs (AMD EPYC), summing to 16 min.", "r²SCAN DFPT permittivity and Born charges with their ground state (42 atoms, 3×3×3 k-mesh, further k-points of its own for the field's response): 39 s on 16 vCPUs (AMD EPYC).", "phono3py and FourPhonon, phonon Boltzmann transport with three-phonon scattering and randomly sampled four-phonon processes, after a fit of force constants to given forces (42 atoms, 125 three-phonon q-points): 5.0 min on 16 vCPUs (Intel Xeon).", "Together these used 5.8 vCPU-hours."]}}